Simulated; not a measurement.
{"formula": "Sr2RhCuAl4", "space_group": "Amm2", "property": "optical response and colour of a metal", "method": {"name": "r²SCAN", "program": "dft", "known_error": "In our tests on 21 metals, its reflectance near 633 nm missed the measured one by 4 percentage points in the median, but by 19 to 28 in copper, TiN and AuAl₂, and in an earlier test by 38 in VN."}, "notes": ["The spectrum is that of independent particles, without local fields or spin–orbit coupling. The free electrons' damping isn't calculated, but taken as 0.1 eV. The transitions between bands are smeared by 0.1 eV, and their lifetimes, which would smooth peaks and dips, are left out.", "A reflectance is a flat surface's at normal incidence, and the colour is that of its mirror reflection in daylight. They and ε are means over polarisations. The film is free-standing and has that mean ε, and the sunlight is AM1.5G. The sphere is far smaller than the wavelength, and a value for a range is a mean over photon energy. The dip is the lowest clear local minimum from 390 to 750 nm, and its place is only rough.", "The lowest plasmon is taken as the first energy at which ε₁ rises through zero with an ε₂ under 2, or under 5 if that zero is sharp. The strongest peak of energy loss can lie far higher. Over 8 eV ε₁ often grazes zero, so the plasmon can be many eV wide, and another zero could have counted. Its energy hasn't been tested against measurement."], "values": {"unscreened_plasma_energy_of_free_electrons_eV": 3.85, "least_unscreened_plasma_energy_over_polarisations_eV": 3.15, "polarisation_of_plasmon_and_onset": "along b", "lowest_plasmon_eV": 12.8, "interband_onset_eV": null, "reflectance_percent": {"450 nm": 43, "550 nm": 41, "633 nm": 57, "650 nm": 59}, "permittivity_at_633_nm": {"ε1": -5.5, "ε2": 9.5}, "dip_in_reflectance": {"wavelength_nm": 520, "reflectance_percent": 38}, "interband_ε2": {"0.5 eV": 77, "0.75 eV": 55, "1 eV": 30, "1.25 eV": 21, "1.5 eV": 15, "2 eV": 8.8, "3 eV": 11, "5 eV": 5.0}, "plasmonic_quality_−ε1/ε2_at_633_nm": 0.58, "colour_CIELAB": {"L*": 73, "a*": 12, "b*": 3, "C*": 12}, "sunlight_absorbed_by_an_opaque_piece_percent": 41, "daylight_through_a_10_nm_film_percent": 45, "width_of_hyperbolic_range_eV": 0.0, "absorption_of_a_small_sphere_in_water_um2_per_um3": {"400 to 700 nm": 25, "700 to 1350 nm": 6.4}, "mean_interband_ε2_from_800_to_2500_nm": 36}, "structure": {"cell": {"a": 7.293, "b": 4.172, "c": 11.452}, "sites": [["Sr", "2a", 0, 0, 0], ["Sr", "2b", 0.5, 0, 0.0909], ["Rh", "2a", 0, 0, 0.2664], ["Cu", "2b", 0.5, 0, 0.8194], ["Al", "4c", 0.188, 0, 0.7291], ["Al", "4c", 0.3134, 0, 0.3639]], "relaxed_in": "r²SCAN", "starting_structure": "a calculated one from the Open Quantum Materials Database"}, "ground_state": {"method": "r²SCAN", "program": "dft", "energy_above_hull_meV_per_atom": 7, "magnetic_order": "none"}, "notes_on_the_results": {"notes": ["The free electrons' plasma energy is 3.85 eV (3.9 along a, 4.4 along b and 3.2 along c). The plasmon is given for light polarised along b, where the crystal conducts best. With the transitions between bands, the lowest plasmon lies at 12.80 eV, where that polarisation's ε₁ rises through zero and ε₂, with the free electrons' part, is 0.54.", "Up to 8 eV, the mean ε₂ of the transitions between bands has a local peak of 11 at 2.9 eV. For light polarised along b, the ε₂ of the transitions between bands is already over 1 at 0.3 eV, the lowest energy that is looked at, so no onset is given. A clear window, in which it stays under 1 just above the plasmon, is looked for only where the plasmon lies under 5 eV.", "At 633 nm, by axis, ε is −6.6 + 8.1i along a, −7.0 + 9.4i along b and −2.8 + 11i along c. Depending on the polarisation, it reflects 61% along a, 61% along b and 50% along c, a contrast of 11 points.", "Between 0.5 and 5 eV, a small sphere of it in water absorbs with its most prominent peak at 2.18 eV, where its cross-section for each volume is 29 μm² per μm³ and ε is −2.1 + 6.1i for the polarisation that absorbs most. By 5 eV that cross-section has risen further, to 94. The sphere's plasmon needs ε₁ near −3.5 and a small ε₂.", "From 3.32 eV to 4.61 eV, ε₁ is negative for one polarisation and positive for another, and that is the widest of several such stretches. But to count as hyperbolic it has to be larger in size than ε₂ in both, and no such range is 0.05 eV wide. Within that stretch it comes nearest at 4.28 eV, where ε is −5.0 + 5.4i along a, −2.8 + 6.4i along b and 0.82 + 6.0i along c."]}, "run_times": {"this_property": ["r²SCAN single point with independent-particle optics (8 atoms, 384 k-points, 101 bands, k·p interpolation between the k-points): 2.2 min on 4 vCPUs (AMD EPYC)."]}}